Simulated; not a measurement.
{"formula": "Ba2YFeO6", "space_group": "Fm-3m", "property": "infrared spectrum", "method": {"name": "r²SCAN+U (U = 2.5 eV on Fe), from the harmonic vibrations at Γ and the Born charges, with those charges from Berry phases, and with the electronic permittivity in HSE06", "program": "dft", "known_error": "In our tests of r²SCAN on 200 measured infrared and Raman lines of 41 crystals, half of the frequencies were within 1.6% and nine in ten within 7%, soft ones worst, but no intensity was compared with a measurement; none of those tests was on a magnet."}, "notes": ["In our tests HSE06's electronic permittivity was 5% below the measured one in MnO, and 7 to 25% below PBEsol+U's in four oxides.", "By symmetry, the optical modes are A1g + Eg + 2T2g, seen in Raman spectra alone; 4T1u, seen in infrared spectra alone; and T1g + T2u, seen in neither.", "Only a few kinds of bond are examined in naming a mode's motion, so it may also stretch others.", "The magnetic order has less symmetry than the atoms, and the modes are averaged over its domains, so any splitting that it causes is left out.", "The lines are at their harmonic, transverse frequencies. Stability away from Γ wasn't calculated. Intensities are areas, averaged over directions and for a mole of the formula as it's written. A relative one has the largest as 100, and is null where symmetry forbids the line. Only the main shares of the kinetic energy are given.", "The remaining notes are on the crystal's structure and ground state.", "In our tests on oxides, the gap in r²SCAN with a U missed measured ones by 0.5 eV on average, and was about as often too wide as too narrow.", "r²SCAN+U can choose the wrong magnetic order, or give one to a crystal that really has none."], "caution": "Some of these results are doubtful; see the notes after them.", "values": {"infrared_active_lines": 4, "strongest_line_cm-1": 504, "its_intensity_km_per_mol": 5294, "total_intensity_km_per_mol": 12526, "highest_polar_longitudinal_frequency_cm-1": 667, "lines": [{"frequency_cm-1": 118, "symmetry": "T2g", "relative_intensity": null, "raman_active": true, "kinetic_energy": "Ba 100%"}, {"frequency_cm-1": 129, "symmetry": "T1g", "relative_intensity": null, "raman_active": false, "kinetic_energy": "O 100%", "motion": "turns FeO₆ groups"}, {"frequency_cm-1": 140, "symmetry": "T1u", "relative_intensity": 14, "raman_active": false, "kinetic_energy": "Ba 47%, O 23%, Y 18%"}, {"frequency_cm-1": 223, "symmetry": "T1u", "relative_intensity": 82, "raman_active": false, "kinetic_energy": "Y 61%, O 36%"}, {"frequency_cm-1": 274, "symmetry": "T2u", "relative_intensity": null, "raman_active": false, "kinetic_energy": "O 100%", "motion": "bends FeO₆ groups"}, {"frequency_cm-1": 394, "symmetry": "T2g", "relative_intensity": null, "raman_active": true, "kinetic_energy": "O 100%", "motion": "bends FeO₆ groups"}, {"frequency_cm-1": 400, "symmetry": "T1u", "relative_intensity": 41, "raman_active": false, "kinetic_energy": "Fe 70%, O 26%", "motion": "bends FeO₆ groups"}, {"frequency_cm-1": 459, "symmetry": "Eg", "relative_intensity": null, "raman_active": true, "kinetic_energy": "O 100%", "motion": "stretches Fe–O antisymmetrically"}, {"frequency_cm-1": 504, "symmetry": "T1u", "relative_intensity": 100, "raman_active": false, "kinetic_energy": "O 96%", "motion": "stretches Fe–O antisymmetrically"}, {"frequency_cm-1": 695, "symmetry": "A1g", "relative_intensity": null, "raman_active": true, "kinetic_energy": "O 100%", "motion": "stretches Fe–O symmetrically"}]}, "structure": {"cell": {"a": 8.201}, "sites": [["Ba", "8c", 0.25, 0.25, 0.25], ["Y", "4a", 0, 0, 0], ["Fe", "4b", 0.5, 0.5, 0.5], ["O", "24e", 0.2708, 0, 0]], "relaxed_in": "r²SCAN+U (U = 2.5 eV on Fe)", "starting_structure": "a calculated one from the Alexandria database"}, "ground_state": {"method": "r²SCAN+U", "program": "dft", "energy_above_hull_meV_per_atom": 13, "magnetic_order": "antiferromagnetic"}, "notes_on_the_results": {"notes": ["The second strongest line, at 223 cm⁻¹, is 82% as strong as the strongest, so a small error could make them change places.", "The Born charges, as means over directions and each element's atoms, are 2.72 for Ba, 5.81 for Y, 4.60 for Fe and −2.64 for O. A line's dipole needn't follow from the mean Born charges, since their principal values run from −4.71 to −1.61 for O. A flat surface's strongest phonon polariton, at which the permittivity is −1, lies at 641 cm⁻¹.", "The remaining notes are on the crystal's structure and ground state.", "In rougher runs, whose k-points may differ, another magnetic order lies only 0.7 meV per Fe above the one that is given, and has a gap in r²SCAN+U that is about 0.5 eV wider."]}, "run_times": {"this_property": ["r²SCAN+U finite-difference Γ-point phonons with their ground state (20 atoms, 96 k-points, spin-polarised): 2.5 min on 16 vCPUs (AMD EPYC).", "r²SCAN+U single point with Berry-phase polarisation, 13 runs (20 atoms, 245 k-points, spin-polarised): 8 to 80 s each on 16 vCPUs, summing to 6.9 min.", "HSE06 single point (20 atoms, 36 k-points, spin-polarised): 61 s on 16 vCPUs (Intel Xeon).", "HSE06 DFPT permittivity and Born charges with their ground state (20 atoms, 36 k-points, further k-points of its own for the field's response, spin-polarised): 15 min on 32 vCPUs (Intel Xeon).", "Together these used 11 vCPU-hours."]}}